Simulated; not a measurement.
{"formula": "MnCO3", "space_group": "R-3c", "property": "relaxed structure and ground state", "method": {"name": "B3LYP", "program": "dft", "in_general": "The crystal is relaxed with density functional theory in a plane-wave PAW code, using B3LYP, a hybrid functional that was fitted to molecules, with a fifth of exact exchange, with spin. DFT starts from a learned potential's guess (PET-MAD or PET-OMat) where that lies near the starting structure, and from the starting structure too where the guess goes far. A few collinear magnetic orders are tried wherever a moment survives, and the relaxation keeps the starting symmetry unless such an order lowers it. All this is at 0 K, for perfectly ordered crystals, without zero-point energy, spin–orbit coupling, a Hubbard U or long-range dispersion forces. Here r²SCAN relaxes each crystal first and searches its magnetic orders. B3LYP then relaxes it again on a coarser k-mesh, and its energy is corrected to the usual mesh by the change that r²SCAN shows between the two. In HSE06, where we tested it, that leaves an error of about 2 meV per atom in an insulator, and up to 20 in a metal. Where both functionals give a crystal no moments and a gap of over 0.15 eV, and r²SCAN shows that the coarser mesh displaces its structure, that is corrected in the same way."}, "structure": {"cell": {"a": 4.807, "c": 15.878}, "sites": [["Mn", "6b", 0, 0, 0], ["C", "6a", 0, 0, 0.25], ["O", "18e", 0.2672, 0, 0.25]], "relaxed_in": "B3LYP", "starting_structure": "a measured one from the Crystallography Open Database", "before_relaxation": {"space_group": "R-3c", "cell": {"a": 4.773, "c": 15.642}, "sites": [["Mn", "6b", 0, 0, 0], ["C", "6a", 0, 0, 0.25], ["O", "18e", 0.2695, 0, 0.25]]}}, "values": {"volume_Å3_per_atom": 10.59, "density_g_per_cm3": 3.6, "formation_energy_eV_per_atom": -1.79, "band_gap_eV": 5.46, "least_direct_gap_eV": 5.62, "magnetic_order": "antiferromagnetic", "net_spin_moment_μB_per_formula_unit": 0.0, "largest_atomic_spin_moment_μB": 4.32}, "measured": ["Measured at an unlisted temperature: a = 4.773 Å and c = 15.642 Å (Maslen et al., Acta Crystallographica B, 1995; COD 2101387). The relaxed volume is 3.0% larger. In the measured cell, the relaxed fractional coordinates put every atom within 0.02 Å of its measured place."], "notes_on_the_results": {"notes": ["Relaxed MnCO₃: space group R-3c, 10 atoms in the primitive cell, 10.59 Å³ per atom, 3.60 g/cm³", "Neighbours: Mn has 6 O at 2.22 Å [MnO₆ octahedron]. C has 3 O at 1.28 Å. O has 1 C at 1.28 Å and 2 Mn at 2.22 Å. The shortest Mn–Mn distance is 3.83 Å.", "Formation energy: −1.790 eV per atom, from antiferromagnetic δ-Mn (space group Im-3m, not its usual form), graphite (space group P6_3/mmc) and O₂ molecules.", "Magnetism: antiferromagnetic, with no net moment. Spins are opposed in all of the Mn–Mn pairs at 3.83 Å and in none at 4.81 Å. The spins form alternating (001) layers, 2.6 Å apart. The moments within atomic spheres, whose radii are about 0.4 of each atom's shortest bond and so grow with it, are Mn ±4.32 μB. r²SCAN searched the magnetic orders from six collinear starts, and its best with opposed spins was then relaxed in B3LYP, as were parallel spins. In B3LYP it lies 15.5 meV per Mn below them. In r²SCAN itself, the best order with opposed spins lies 20 meV per Mn below parallel spins.", "r²SCAN had relaxed the crystal to 10.24 Å³ per atom.", "Band gap (B3LYP): 5.46 eV, indirect, from the zone-boundary point k = (0.5, 0, 0.5) to the zone-boundary point k = (0, 0, 1.5). The least direct gap is 5.62 eV, at the zone-boundary point k = (0, 0, 1.5). On this structure r²SCAN's gap is 3.64 eV, and its least direct gap is 3.73 eV. Here k is in the reciprocal axes of the conventional cell."]}, "run_times": {"this_calculation": ["r²SCAN single point, 11 runs (spin-polarised): from 5 s (10 atoms, 4×4×4 k-mesh, light settings) to 24 s (10 atoms, 432 k-points) on 4 vCPUs, summing to 2.5 min.", "r²SCAN single point, 2 runs (10 atoms, 432 k-points, spin-polarised): 6 to 11 s each on 16 vCPUs.", "r²SCAN relaxation (10 atoms, 108 k-points, spin-polarised, 5 steps): 27 s on 4 vCPUs (AMD EPYC).", "B3LYP single point, 4 runs (10 atoms, 36 k-points, spin-polarised): 17 to 38 s each on 16 vCPUs (Intel Xeon), summing to 1.7 min.", "PBEsol+U single point, 2 runs (10 atoms, 25 k-points, spin-polarised): 3 s each on 4 vCPUs (Intel Xeon).", "B3LYP relaxation, 2 runs (10 atoms, 36 k-points, spin-polarised): 62 s (6 steps) and 94 s (4 steps) on 16 vCPUs.", "r²SCAN single point with band energies, 2 runs (10 atoms, 432 k-points, spin-polarised): 12 s (bands at 141 k-points) and 12 s (bands at 51 k-points) on 16 vCPUs.", "B3LYP single point with band energies (10 atoms, 4×4×4 k-mesh, bands at 3 k-points, spin-polarised): 49 s on 16 vCPUs (Intel Xeon).", "Together these used 1.8 vCPU-hours."]}}